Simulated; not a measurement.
{"formula": "NiCoCrO4", "space_group": "P4_122", "property": "magnetic ordering temperature, exchange couplings and magnons", "method": {"name": "r²SCAN linear response, with a classical Monte Carlo", "program": "The DFT code and UppASD 6.0.2", "known_error": "On insulators it came within a fifth of the measured ordering temperature for 10 of 16 in our first test, but within a quarter for only 3 of 11 in a second, where it gave 0.5 to 5 times the measured one."}, "notes": ["The spins are turned slightly, with all the electrons free to relax, and the energy is mapped on E = −Σ J e·e over pairs of unit vectors, so a positive J favours parallel spins.", "The response is on a k-mesh of 432 points, with 292 empty bands and a smearing of 0.1 eV.", "The response leaves out the U with which the crystal was relaxed.", "The Curie–Weiss temperature is much rougher than an ordering temperature, and can have the wrong sign where couplings compete.", "The remaining notes are on the crystal's structure and ground state.", "In our tests on oxides, the gap in r²SCAN with a U missed measured ones by 0.5 eV on average, and was about as often too wide as too narrow.", "r²SCAN+U can choose the wrong magnetic order, or give one to a crystal that really has none."], "values": {"curie_temperature_K": null}, "structure": {"cell": {"a": 5.816, "c": 8.346}, "sites": [["Ni", "4a", 0, 0.251, 0], ["Co", "4c", 0.2453, 0.2453, 0.375], ["Cr", "4b", 0.5, 0.249, 0], ["O", "8d", 0.0134, 0.2574, 0.7544], ["O", "8d", 0.2591, 0.4886, 0.9872]], "relaxed_in": "r²SCAN+U (U = 2.4 eV on Ni, 2.3 eV on Co and 1 eV on Cr)", "starting_structure": "a calculated one from the Open Quantum Materials Database"}, "ground_state": {"method": "r²SCAN+U", "program": "dft", "energy_above_hull_meV_per_atom": 22, "magnetic_order": "ferrimagnetic"}, "notes_on_the_results": {"notes": ["Since this calculation closes the gap, none of the figures below is given as a value.", "In this calculation it is a metal, although the ground state has a gap, so what follows are a metal's couplings and may be far from the insulator's. Its spins are Ni 1.71, Co 3.40 and Cr 2.69 μB, with what they induce around them.", "The chief couplings in meV, each with the first atom's number of such neighbours and how their spins lie: Ni–Cr +4.1 (2 at 2.91 Å, parallel), +3.9 (2 at 2.92 Å, parallel); Ni–Ni +1.4 (2 at 2.94 Å, parallel); Cr–Cr −4.8 (2 at 2.94 Å, parallel); Ni–Co −19.8 (2 at 3.38 Å, opposed), −17.2 (2 at 3.42 Å, opposed), −32.5 (2 at 3.44 Å, opposed); Co–Cr −29.0 (2 at 3.40 Å, opposed), −22.9 (2 at 3.46 Å, opposed), −14.4 (2 at 3.46 Å, opposed). They are chosen by strength, number and nearness, and the strongest left out is Co–Co +2.3 (2 at 6.88 Å, parallel).", "All of one atom's couplings add up to: Ni +150, Co +275, Cr +143 meV. In such a sum each counts as positive where it favours this order. The model fades them out between 7 and 14 Å, and each sum is of the faded ones, though the chief couplings are given whole. In the model, parallel spins lie 182 meV per spin above this order, with the structure held.", "In the model this order is stable against every small turn, so no spiral, canting or other order lies lower.", "In a classical Monte Carlo (UppASD) it orders at 593 K, against 770 K in mean field. The Curie–Weiss temperature is −707 K. In a ferrimagnet the Curie–Weiss temperature describes only the susceptibility far above the transition, and says little about the transition itself.", "Magnons, by UppASD's linear spin-wave theory without anisotropy: their band is 179 meV wide, and the stiffness D of ħω = Dq² is 2140 meV Å². That is an exchange stiffness A of 12 pJ/m. The higher magnons would be broadened by the electrons' spin flips."]}, "run_times": {"this_property": ["r²SCAN single point (28 atoms, 64 k-points, spin-polarised, light settings): 91 s on 4 vCPUs (AMD EPYC).", "r²SCAN single point with exchange couplings (28 atoms, 432 k-points, spin-polarised): 2.5 h on 32 vCPUs (AMD EPYC).", "UppASD, classical Heisenberg Monte Carlo temperature scan with the model's ground state and spin waves (12 spins and 2,932 couplings per cell, supercells of some thousands of spins): 26 s on 16 vCPUs (AMD EPYC).", "Together these used 81 vCPU-hours."]}}